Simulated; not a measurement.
{"fragment": "RuF", "formula": "RuF", "covered_by": "N*, 6 in the cell, or 5.9 a nm²", "face": "Ru(0001)", "about": "Part of a network of reactions for the thermal atomic layer deposition of Ru on itself. The slab was cut from the crystal at rev-vdW-DF2's lattice (a = 2.711, c = 4.276 Å), and is 6.4 Å thick, with its lowest 50% of atoms held. In rev-vdW-DF2's tests of this slab with Cl, CO and an adatom, a finer k-mesh than the energies' moved an energy of adsorption by up to 0.01 eV (0.5%), a wider cell (where the site was the same) by 0.01 eV (0.6%), and more held layers by 0.07 eV (3.3%), where the percentages are of those energies' mean size.", "method": "Plane-wave PAW DFT in our DFT code. rev-vdW-DF2 made the structures and vibrations, from starts that learned potentials proposed, and r²SCAN+rVV10, optB88-vdW and RPBE are single points on those structures. optB88-vdW is close kin to rev-vdW-DF2, so their agreement shows little. RPBE has no dispersion, so it binds large fragments too weakly, to the slab and to each other. A star marks what is adsorbed. Energies are electronic, with no zero-point energy unless they say so. PET-MAD ran with D3 dispersion. The slab is Ru64, with its lowest 32 atoms held, in a cell of 1.02 nm² by 22.5 Å, with a dipole correction. Its k-mesh is 2×2 shifted for structures and 3×3 shifted for energies, which are extrapolated from a Gaussian smearing of 0.2 eV. Each energy had a search for lower electronic states. rev-vdW-DF2's also tested for a magnet, and the other methods have spin only where it found one. In a bond or a structure the slab's atoms are marked (s) and the layer's (l), and z is from the slab's highest atom under the layer alone. Atoms count as bonded within 1.22 times the sum of their covalent radii plus 0.1 Å, and hollows of different stacking aren't told apart. Wavenumbers are with the slab held still, so by the reduced mass the stretch of a bond to one of its atoms is too low, by up to about half where that atom is much the lighter. The layer is held still too, so the stretch of a heavy atom's bond to one of its light atoms can be several times too low. The layer's copies are spectators, and whatever the equation names is added to them. Every structure has that same count, which stay whole on the slab but are arranged anew, and its energy is taken against the layer alone, as its own search arranged it, which needn't be the lowest way. What is added can squeeze the spectators into the rest of a small cell, which can cost more than on a wide face at this coverage. Only a metal atom that is added, bare or in a complex, may bond to spectators, and not if one of its ligands is their like. Any other bond to one counts as another species, and so as another step. Whether such a layer would form, or last at a process's temperature, isn't tested here.", "the_layer_alone_in_rev-vdW-DF2": {"copies_by_their_bonds": {"N to 3 Ru": 6}}, "known_errors": ["Against 9 binding energies of H, O and small molecules on Ru, Rh and Ir, derived from measurements, the mean absolute error was 0.33 eV (29% of the mean size) in rev-vdW-DF2, 0.49 (43%) in r²SCAN+rVV10, 0.33 (29%) in optB88-vdW and 0.29 (25%) in RPBE. In rev-vdW-DF2, all of them were too strong. RPBE's error is mostly that of NH₃ and two alkanes, which it binds too weakly or not at all. In rev-vdW-DF2, 7 differences between them of over 0.2 eV (0.61 on average) were 25% off, and 100% had the right sign. So rev-vdW-DF2 missed our pass mark (0.2 eV and 25%, with differences under 50% off and 85% right in sign). Trends between faces are barely tested. No measured case had a halogen, a precursor or a large ligand, or was on Mo or a compound.", "In all 26 whole reactions that were checked against tabulated enthalpies (of metal halides, carbonyls and RuO₄), all four methods put the way from the gaseous precursor to the film too far uphill, by a mean 1.6 to 1.9 eV a molecule (47% to 57% of the mean size). Their spread doesn't show this error, and how it's shared among the steps is unknown.", "That check is of clean faces. Among spectators only two values were checked, water's binding among O on Ru and CO's barrier to burning among O on Rh (with 0.44 of a layer, against the measured 0.5), and the mean absolute error was 0.18 eV (20% of the mean size) in rev-vdW-DF2, 0.33 (37%) in r²SCAN+rVV10, 0.18 (21%) in optB88-vdW and 0.27 (30%) in RPBE. These are too few for a pass.", "A lower arrangement may exist. A fragment that is no step's reactant has seldom had such a start.", "Of 161 random states and tops on covered faces, a search twice as long from another seed found one lower by over 0.1 eV for 29 (18%), by 1.12 eV at most, and only a higher one for 25. It found one for 1 of the 2 that had none.", "In 14 random cases with no spin in the narrower cells, VASP's r²SCAN+rVV10 gave the saddles' heights over their two ends within 0.008 eV of this program's on average (1.0% of their mean size), and 0.04 eV at worst."], "search": "The learned potential PET-MAD relaxed 56 starts, and then 32 changes to the lowest. Another learned potential relaxed the lowest again. DFT relaxed 3 of the proposed structures.", "reaction": "Ru(solid) + HF(g) → RuF* + 0.5 H2(g)", "its_energy_eV": {"covered": {"rev-vdW-DF2": 0.81, "r²SCAN+rVV10": 0.84, "optB88-vdW": 0.7, "RPBE": 0.86, "range": "0.16 eV, 20% of their mean size (0.14 eV without RPBE)", "signs": "agree"}, "clean": {"rev-vdW-DF2": 0.25, "r²SCAN+rVV10": 0.18, "optB88-vdW": 0.12, "RPBE": 0.26}}, "rise_from_the_clean_face_eV": {"rev-vdW-DF2": 0.56, "r²SCAN+rVV10": 0.67, "optB88-vdW": 0.58, "RPBE": 0.59, "range": "0.11 eV, 18% of their mean size (0.11 eV without RPBE)", "signs": "agree"}, "in_rev-vdW-DF2": {"bonded": "Ru to 3 Ru; Ru to a spectator's N (×2)", "bonded_on_the_clean_face": "Ru to 3 Ru", "bonds_to_the_slab_Å": {"Ru1–Ru(s)": [2.7, 2.73, 2.75]}, "own_bonds_Å": {"Ru1–F2": 1.87}, "bader_charge_e": 0.5, "bader_charges_e": {"Ru1": 1.07, "F2": -0.56}, "work_function_eV": {"the_layer_alone": 5.84, "with_it": 5.97}, "wavenumbers_cm-1": "57 63 125 217 225 618", "to_the_nearest_spectators_Å": ["Ru1–N(l) 1.88", "Ru1–N(l) 1.89", "Ru1–N(l) 4.23"], "structure_Å": "Ru1 0.00 0.00 2.13; F2 -0.02 0.90 3.77; Ru(s) -0.02 -1.61 -0.05; Ru(s) -1.40 0.82 -0.09; Ru(s) 1.39 0.87 -0.05; N(l) 1.46 -0.71 1.18; N(l) -1.45 -0.72 1.15; N(l) -1.40 3.83 1.00"}, "run_times": ["a search for a fragment's layers with the learned potential PET-MAD (84 atoms): 798 s on 16 vCPUs (AMD EPYC).", "anneals by molecular dynamics, and relaxations with a learned potential, and not DFT (70 atoms): 89 s on one shared H100.", "relaxations with a learned potential, and not DFT, 2 runs (70 to 72 atoms): 1 s each on one shared H100.", "rev-vdW-DF2 relaxation of a slab in our DFT code, 7 runs (70 to 72 atoms): 25 to 431 s each on 16 vCPUs (AMD EPYC, Intel Xeon).", "rev-vdW-DF2 single point on a slab in our DFT code, with a search for lower electronic states, 3 runs (70 to 72 atoms): 19 to 286 s each on 16 vCPUs (AMD EPYC).", "a search for a fragment's poses with the learned potential PET-MAD (66 atoms): 97 s on 16 vCPUs (AMD EPYC).", "a search for a fragment's poses among spectators with the learned potential PET-MAD (72 atoms): 248 s on 16 vCPUs (Intel Xeon).", "r²SCAN+rVV10 single point on a slab in our DFT code, with a search for lower electronic states, 2 runs (70 to 72 atoms): 133 to 461 s each on 16 vCPUs (AMD EPYC, Intel Xeon).", "optB88-vdW single point on a slab in our DFT code, with a search for lower electronic states, 2 runs (70 to 72 atoms): 35 to 56 s each on 16 vCPUs (AMD EPYC, Intel Xeon).", "RPBE single point on a slab in our DFT code, with a search for lower electronic states, 2 runs (70 to 72 atoms): 33 to 50 s each on 16 vCPUs (AMD EPYC).", "rev-vdW-DF2 force constants of an adsorbate by finite differences in our DFT code (72 atoms): 171 s on 16 vCPUs (AMD EPYC)."]}